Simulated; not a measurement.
{"step": "CH3CH2I* → CH2CH2I* + H*", "covered_by": "CH2CHCH2*, 3 in the cell, or 3.0 a nm²", "face": "Rh(111)", "about": "Part of a network of reactions for the thermal atomic layer deposition of Rh on itself. The slab was cut from the crystal at rev-vdW-DF2's lattice (a = 3.811 Å), and is 6.6 Å thick, with its lowest 50% of atoms held. In rev-vdW-DF2's tests of this slab with Cl, CO and an adatom, a finer k-mesh than the energies' moved an energy of adsorption by up to 0.01 eV (0.6%), a wider cell (where the site was the same) by 0.04 eV (2.1%), and more held layers by 0.06 eV (3.0%), where the percentages are of those energies' mean size. The clean slab has no moment in rev-vdW-DF2, but r²SCAN+rVV10 has a magnetic state that is 3 meV an atom lower, which isn't used.", "method": "Plane-wave PAW DFT in our DFT code. rev-vdW-DF2 made the structures and vibrations, from starts that learned potentials proposed, and r²SCAN+rVV10, optB88-vdW and RPBE are single points on those structures. optB88-vdW is close kin to rev-vdW-DF2, so their agreement shows little. RPBE has no dispersion, so it binds large fragments too weakly, to the slab and to each other. A star marks what is adsorbed. Energies are electronic, with no zero-point energy unless they say so. PET-MAD ran with D3 dispersion. The slab is Rh64, with its lowest 32 atoms held, in a cell of 1.01 nm² by 25 Å, with a dipole correction. Its k-mesh is 2×2 shifted for structures and 3×3 shifted for energies, which are extrapolated from a Gaussian smearing of 0.2 eV. Each energy had a search for lower electronic states. rev-vdW-DF2's also tested for a magnet, and the other methods have spin only where it found one. In a bond or a structure the slab's atoms are marked (s) and the layer's (l), and z is from the slab's highest atom under the layer alone. Atoms count as bonded within 1.22 times the sum of their covalent radii plus 0.1 Å, and hollows of different stacking aren't told apart. Wavenumbers are with the slab held still, so by the reduced mass the stretch of a bond to one of its atoms is too low, by up to about half where that atom is much the lighter. The layer is held still too, so the stretch of a heavy atom's bond to one of its light atoms can be several times too low. The layer's copies are spectators, and whatever the equation names is added to them. Every structure has that same count, which stay whole on the slab but are arranged anew, and its energy is taken against the layer alone, as its own search arranged it, which needn't be the lowest way. What is added can squeeze the spectators into the rest of a small cell, which can cost more than on a wide face at this coverage. Only a metal atom that is added, bare or in a complex, may bond to spectators, and not if one of its ligands is their like. Any other bond to one counts as another species, and so as another step. Whether such a layer would form, or last at a process's temperature, isn't tested here. Each reactant and product is at its lowest found, in a cell of its own with the whole layer.", "the_layer_alone_in_rev-vdW-DF2": {"copies_by_their_bonds": {"C to 1 Rh (×3)": 3}}, "search": "The learned potential PET-MAD began 18 scans and 40 guesses with the bonds half made, tried tops in 112 further arrangements of the spectators, and refined the lowest. DFT tried 3 of its lowest paths, and a lower one may exist. Moves between sites, of the spectators too, are taken to be faster than the step.", "known_errors": ["Against 15 barriers of small molecules on Ru, Rh, Ir and NiAl, derived from measurements (three are those of functionals that match molecular beams, one of them RPBE), the mean absolute error was 0.41 eV (46% of the mean size) in rev-vdW-DF2, 0.50 (55%) in r²SCAN+rVV10, 0.35 (39%) in optB88-vdW and 0.16 (18%) in RPBE. On average rev-vdW-DF2 put the 7 from the gas 0.56 eV (77%) too low, the 5 splittings on the surface 0.29 eV (31%) too low and the 3 recombinations 0.28 eV (22%) too high. In rev-vdW-DF2, 29 differences between them of over 0.2 eV (0.87 on average) were 58% off, and 86% had the right sign. So rev-vdW-DF2 missed our pass mark (0.2 eV and 25%, with differences under 50% off and 85% right in sign). RPBE met it. Trends between faces are barely tested. No measured case had a halogen, a precursor or a large ligand, or was on Mo or a silicide.", "That check is of clean faces. Among spectators only two values were checked, water's binding among O on Ru and CO's barrier to burning among O on Rh (with 0.44 of a layer, against the measured 0.5), and the mean absolute error was 0.18 eV (20% of the mean size) in rev-vdW-DF2, 0.33 (37%) in r²SCAN+rVV10, 0.18 (21%) in optB88-vdW and 0.27 (30%) in RPBE. These are too few for a pass.", "A lower arrangement may exist. A fragment that is no step's reactant has seldom had such a start.", "Of 161 random states and tops on covered faces, a search twice as long from another seed found one lower by over 0.1 eV for 29 (18%), by 1.12 eV at most, and only a higher one for 25. It found one for 1 of the 2 that had none.", "In 14 random cases with no spin in the narrower cells, VASP's r²SCAN+rVV10 gave the saddles' heights over their two ends within 0.008 eV of this program's on average (1.0% of their mean size), and 0.04 eV at worst."], "outcome": "The top is a saddle that was converged on DFT's forces, with a negative curvature along its mode. DFT relaxations from its two sides gave the structures before and after it. Those could stop at 0.05 eV/Å, so either may be a shelf and no true minimum.", "top_above_the_reactants_eV": {"covered": {"rev-vdW-DF2": 1.02, "r²SCAN+rVV10": 0.94, "optB88-vdW": 1.15, "RPBE": 1.65, "range": "0.71 eV, 60% of their mean size (0.21 eV without RPBE)"}, "clean": {"rev-vdW-DF2": 0.19, "r²SCAN+rVV10": 0.21, "optB88-vdW": 0.2, "RPBE": 0.26}}, "top_above_the_free_molecule_eV": {"covered": {"rev-vdW-DF2": 0.04, "r²SCAN+rVV10": -0.24, "optB88-vdW": 0.15, "RPBE": 1.96, "range": "2.20 eV, 368% of their mean size (0.39 eV without RPBE)", "signs": "differ"}, "clean": {"rev-vdW-DF2": -1.15, "r²SCAN+rVV10": -1.36, "optB88-vdW": -1.12, "RPBE": -0.06}}, "top_above_the_products_eV": {"covered": {"rev-vdW-DF2": 0.72, "r²SCAN+rVV10": 0.77, "optB88-vdW": 0.7, "RPBE": 0.57, "range": "0.20 eV, 29% of their mean size (0.07 eV without RPBE)"}}, "reaction_energy_eV": {"covered": {"rev-vdW-DF2": 0.31, "r²SCAN+rVV10": 0.17, "optB88-vdW": 0.45, "RPBE": 1.08, "range": "0.91 eV, 181% of their mean size (0.28 eV without RPBE)", "signs": "agree"}}, "rise_of_the_top_from_the_clean_face_eV": {"rev-vdW-DF2": 1.19, "r²SCAN+rVV10": 1.12, "optB88-vdW": 1.27, "RPBE": 2.02, "range": "0.90 eV, 64% of their mean size (0.15 eV without RPBE)", "signs": "agree"}, "rates": {"about": "By transition-state theory, at kT/h over the highest in free energy of the top and the two sides, with no tunnelling, diffusion or count of equivalent paths. Where two fragments meet, a constant is per site, and is to be multiplied by both coverages. The adsorbate's atoms vibrate harmonically on a rigid slab, with imaginary modes and those under 50 cm⁻¹ raised to that, which understates the entropy of what is loosely bound. They leave out the layer's own vibrations and the entropy of its arrangements.", "°C": [200, 300, 400], "forward": {"rev-vdW-DF2_zero_point_change_to_the_top_eV": -0.14, "rev-vdW-DF2_prefactor_over_the_top_at_300_°C_per_s": "2.9e+11", "log10_rate_constant_per_s": {"rev-vdW-DF2": [2.1, 3.7, 4.9], "r²SCAN+rVV10": [3.0, 4.5, 5.5], "optB88-vdW": [0.7, 2.6, 4.0], "RPBE": [-4.6, -1.8, 0.2], "range": [7.6, 6.3, 5.3], "range_without_RPBE": [2.3, 1.9, 1.5]}}, "backward": {"rev-vdW-DF2_zero_point_change_to_the_top_eV": 0.0, "rev-vdW-DF2_prefactor_over_the_top_at_300_°C_per_s": "1.1e+13", "log10_rate_constant_per_s": {"rev-vdW-DF2": [5.4, 6.7, 7.7], "r²SCAN+rVV10": [4.8, 6.3, 7.3], "optB88-vdW": [5.5, 6.9, 7.8], "RPBE": [6.9, 8.0, 8.8], "range": [2.1, 1.7, 1.5], "range_without_RPBE": [0.7, 0.6, 0.5]}}, "from_the_gas": {"about": "Of an ideal gas that is trapped at every collision, and then either leaves or takes this step, on 15 sites a nm². It assumes a free way to where the path begins, which may be a ready hole in the layer, so the real chance may be orders of magnitude lower.", "collisions_per_site_and_s_at_10_Pa": [6500.0, 5900.0, 5400.0], "log10_chance_per_collision_if_the_way_in_is_free": {"rev-vdW-DF2": [-3.9, -3.9, -3.9], "r²SCAN+rVV10": [-0.9, -1.4, -1.8], "optB88-vdW": [-5.1, -4.9, -4.7], "RPBE": [-24.3, -20.8, -18.2], "range": [23.4, 19.4, 16.4], "range_without_RPBE": [4.2, 3.5, 2.9]}}}, "in_rev-vdW-DF2": {"apart": {"CH3CH2I*": "I to 3 Rh", "CH2CH2I*": "C to 1 Rh; I to 3 Rh", "H*": "H to 3 Rh"}, "along_the_path": {"before": {"eV_against_the_top_on_the_structures_mesh": -1.0, "parting_C1–H3_Å": 1.11, "bonded": "I to 3 Rh"}, "top": {"eV_against_the_top_on_the_structures_mesh": 0.0, "parting_C1–H3_Å": 1.55, "bonded": "C to 1 Rh; H to 1 Rh; I to 3 Rh"}, "after": {"eV_against_the_top_on_the_structures_mesh": -0.67, "parting_C1–H3_Å": 2.54, "bonded": "C to 1 Rh; H to 3 Rh; I to 3 Rh"}}, "at_the_top": {"bonds_to_the_slab_Å": {"C1–Rh(s)": [2.27], "H3–Rh(s)": [1.61], "I8–Rh(s)": [2.66, 2.78, 2.8]}, "own_bonds_Å": {"C1–H2": 1.1, "C1–H4": 1.1, "C1–C5": 1.49, "C5–H6": 1.1, "C5–H7": 1.1, "C5–I8": 2.33}, "bader_charge_e": 0.02, "bader_charges_e": {"C1": -0.11, "H2": 0.03, "H3": 0.01, "H4": 0.03, "C5": -0.13, "H6": 0.02, "H7": 0.03, "I8": 0.14}, "work_function_eV": {"the_layer_alone": 4.13, "with_it": 3.83}, "wavenumbers_cm-1": "954i 53 80 107 114 190 272 285 373 492 708 763 919 936 1028 1044 1174 1375 1408 1916 2938 2970 3030 3045", "to_the_nearest_spectators_Å": ["H2–H(l) 1.91", "I8–H(l) 2.86", "I8–H(l) 3.27"], "structure_Å": "C1 0.00 0.00 2.18; H2 -0.21 1.02 2.52; H3 -1.21 -0.22 1.25; H4 1.08 -0.11 2.03; C5 -0.46 -1.03 3.15; H6 -1.52 -1.01 3.43; H7 0.20 -1.17 4.02; I8 -0.20 -3.06 2.05; Rh(s) -0.30 0.01 -0.07; Rh(s) -1.71 -2.35 -0.17; Rh(s) -0.33 -4.69 -0.23; Rh(s) 1.06 -2.33 -0.18; H(l) -0.61 2.89 2.49; H(l) -0.97 -5.79 2.34; H(l) -3.35 -2.29 2.51"}}, "notes": ["In RPBE the reactant lies above the free molecule at this structure, so barriers and rates from that state mean little there."], "doubts": ["The barrier to getting through the layer from the gas has no estimate here, and may be what limits this step.", "Some of these results are doubtful; see the notes after them."], "notes_on_the_results": {"doubts": ["In rev-vdW-DF2 2 of 5 starts of CH2CH2I* didn't stay as they were. The lowest of those became C2H4* + I*, 1.06 eV below the given state, which may be short-lived."]}, "run_times": ["a search for a fragment's layers with the learned potential PET-MAD (136 atoms): 3,012 s on 16 vCPUs (AMD EPYC).", "anneals by molecular dynamics, and relaxations with a learned potential, and not DFT (88 atoms): 107 s on one shared H100.", "relaxations with a learned potential, and not DFT (88 atoms): 1 s on one shared H100.", "rev-vdW-DF2 relaxation of a slab in our DFT code, 5 runs (88 atoms): 83 to 121 s each on 16 vCPUs (AMD EPYC, Intel Xeon).", "rev-vdW-DF2 single point on a slab in our DFT code, with a search for lower electronic states, 3 runs (88 to 96 atoms): 38 to 766 s each on 16 vCPUs (AMD EPYC, Intel Xeon).", "a search for a fragment's poses with the learned potential PET-MAD (72 atoms): 374 s on 16 vCPUs (AMD EPYC).", "a search for a step's saddles with the learned potential PET-MAD, 2 runs (72 to 96 atoms): 575 to 1,411 s each on 16 vCPUs (AMD EPYC, Intel Xeon).", "a search for a fragment's poses among spectators with the learned potential PET-MAD (96 atoms): 553 s on 16 vCPUs (Intel Xeon).", "rev-vdW-DF2 search for a saddle and its ends in our DFT code, with the learned potential PET-MAD choosing the steps (96 atoms): 1,462 s on 16 vCPUs (Intel Xeon).", "r²SCAN+rVV10 single point on a slab in our DFT code, with a search for lower electronic states, 2 runs (88 to 96 atoms): 129 to 162 s each on 16 vCPUs (AMD EPYC).", "optB88-vdW single point on a slab in our DFT code, with a search for lower electronic states, 2 runs (88 to 96 atoms): 55 to 68 s each on 16 vCPUs (AMD EPYC).", "RPBE single point on a slab in our DFT code, with a search for lower electronic states, 2 runs (88 to 96 atoms): 44 to 111 s each on 16 vCPUs (AMD EPYC, Intel Xeon).", "rev-vdW-DF2 force constants of an adsorbate by finite differences in our DFT code, 2 runs (96 atoms): 411 to 1,133 s each on 16 vCPUs (AMD EPYC, Intel Xeon)."]}